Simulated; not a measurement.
{"formula": "CaMnIn5", "space_group": "P4/mmm", "property": "magnetic ground state among collinear orders", "method": {"name": "r²SCAN", "program": "dft", "known_error": "On metals of V to Ni other than oxides and halides in our tests, it told rightly whether a magnet has a net moment or is an antiferromagnet in 82 of 96, made strong magnets' net moments 14% too large on average, and gave moments to 13 of 22 that have no magnetic order. Its competing phases and elements may have used any of our builds. Put on one zero, their energies agreed within 0.13 meV per atom in nine of ten, but about one magnetic run in fifty ended in another state."}, "notes": ["The moments are spins alone, and a site's is that within a sphere whose radius is about 0.4 of its atom's shortest bond.", "A label such as In2 counts that element's sites, in the structure's order.", "Moments that are too large can reverse the polarisation's sign, as they do in iron.", "In our tests r²SCAN made most magnetic metals' net moments too large, a few by over half. A weak moment can be several times too large, and even a large one may not be real."], "caution": "Some of these results are doubtful; see the notes after them.", "values": {"magnetic_order": "ferromagnetic", "kind_of_order_is_decided_in_this_method": false, "net_moment_μB_per_formula_unit": 3.53, "magnetisation_T": 0.24, "site_moments_μB": {"Ca": -0.03, "Mn": 3.82, "In2": -0.04}, "spin_polarisation_at_fermi_level_percent": -7, "list_of_orders": [{"order": "parallel spins", "energy_meV_per_magnetic_atom": 0}, {"order": "spins opposed in none of the Mn–Mn pairs at 4.76 Å and half at 7.55 Å", "energy_meV_per_magnetic_atom": 4.2}, {"order": "spins opposed in half of the Mn–Mn pairs at 4.76 Å and none at 7.55 Å", "energy_meV_per_magnetic_atom": 29}, {"order": "spins opposed in none of the Mn–Mn pairs at 4.76 Å and all at 7.55 Å", "energy_meV_per_magnetic_atom": 35}, {"order": "spins opposed in all of the Mn–Mn pairs at 4.76 Å and none at 7.55 Å", "energy_meV_per_magnetic_atom": 61}]}, "structure": {"cell": {"a": 4.738, "c": 7.594}, "sites": [["Ca", "1a", 0, 0, 0], ["Mn", "1b", 0, 0, 0.5], ["In", "1c", 0.5, 0.5, 0], ["In", "4i", 0, 0.5, 0.2969]], "relaxed_in": "r²SCAN", "starting_structure": "a calculated one from the Alexandria database"}, "ground_state": {"method": "r²SCAN", "program": "dft", "energy_above_hull_meV_per_atom": 16}, "notes_on_the_results": {"notes": ["By their coarse meshes of k-points, the list's energies can be several meV off.", "The polarisation is averaged over about 0.1 eV, and is negative since it favours the minority spin.", "The magnetic order is undecided, since the lowest states are too close to rank with confidence. One of them has opposed spins and no net moment, and the values are for another.", "This is the lowest state found from seven collinear starts. The list's distances and energies, per Mn, are from rougher runs with fewer k-points, on the structure relaxed from parallel spins. With the full k-points, and relaxed only where that promised a gain, the best other state lies 2.0 meV per Mn higher. The best other state turns over less often than the simplest orders do, as with two layers up and two down, or unevenly, as with one spin in four. Against parallel spins, the lowest of the simplest lies at +14.2 meV per Mn with the full k-points. The list leaves out further states, from +72 up."]}}